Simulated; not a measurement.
{"step": "SiH2Cl2* → SiH2Cl* + Cl*", "covered_by": "iPr-amd*, 2 in the cell, or 1.3 a nm²", "abbreviations": {"iPr-amd": "N,N'-diisopropylacetamidinate, C8H17N2"}, "face": "CoSi(100)", "about": "Part of a network of reactions for the thermal atomic layer deposition of CoSi on itself. The slab was cut from the crystal at rev-vdW-DF2's lattice (a = 4.419 Å), and is 7.5 Å thick, with its lowest 50% of atoms held and Co and Si outermost. In rev-vdW-DF2 it had the lowest surface energy, by only 1 to 3%, of 29 endings of 6 low-index faces that aren't polar, each in its smallest cell, at chemical potentials midway between those of the film's equilibria with its two neighbouring solids. In rev-vdW-DF2's tests of this slab with Cl, CO and an adatom, a finer k-mesh than the energies' moved an energy of adsorption by up to 0.008 eV (0.5%), a wider cell (where the site was the same) by 0.005 eV (0.3%), and more held layers by 0.01 eV (0.7%), where the percentages are of those energies' mean size. The clean slab has no moment in rev-vdW-DF2, but r²SCAN+rVV10 has a magnetic state that is 20 meV an atom lower, which isn't used.", "method": "Plane-wave PAW DFT in our DFT code. rev-vdW-DF2 made the structures and vibrations, from starts that learned potentials proposed, and r²SCAN+rVV10, optB88-vdW and RPBE are single points on those structures. optB88-vdW is close kin to rev-vdW-DF2, so their agreement shows little. RPBE has no dispersion, so it binds large fragments too weakly, to the slab and to each other. A star marks what is adsorbed. Energies are electronic, with no zero-point energy unless they say so. PET-MAD ran with D3 dispersion. The slab is Co64Si64, with its lowest 64 atoms held, in a cell of 1.56 nm² by 25 Å, with a dipole correction. Its k-mesh is 2×2 shifted for structures and 2×2 shifted for energies, which are extrapolated from a Gaussian smearing of 0.2 eV. Each energy had a search for lower electronic states. rev-vdW-DF2's also tested for a magnet, and the other methods have spin only where it found one. In a bond or a structure the slab's atoms are marked (s) and the layer's (l), and z is from the slab's highest atom under the layer alone. Atoms count as bonded within 1.22 times the sum of their covalent radii plus 0.1 Å, and hollows of different stacking aren't told apart. Wavenumbers are with the slab held still, so by the reduced mass the stretch of a bond to one of its atoms is too low, by up to about half where that atom is much the lighter. The layer is held still too, so the stretch of a heavy atom's bond to one of its light atoms can be several times too low. The layer's copies are spectators, and whatever the equation names is added to them. Every structure has that same count, which stay whole on the slab but are arranged anew, and its energy is taken against the layer alone, as its own search arranged it, which needn't be the lowest way. What is added can squeeze the spectators into the rest of a small cell, which can cost more than on a wide face at this coverage. Only a metal atom that is added, bare or in a complex, may bond to spectators, and not if one of its ligands is their like. Any other bond to one counts as another species, and so as another step. Whether such a layer would form, or last at a process's temperature, isn't tested here. Each reactant and product is at its lowest found, in a cell of its own with the whole layer. But SiH2Cl2* was sought by landing the free molecule, so a lower form may lie behind a barrier. A path may pass through such a form, and the values still count from the given one.", "the_layer_alone_in_rev-vdW-DF2": {"copies_by_their_bonds": {"N to 1 Co; N to 1 Si": 2}}, "search": "The learned potential PET-MAD began 18 scans and 40 guesses with the bonds half made, tried tops in 64 further arrangements of the spectators, and refined the lowest. DFT tried 3 of its lowest paths, and a lower one may exist. Moves between sites, of the spectators too, are taken to be faster than the step.", "known_errors": ["Against 15 barriers of small molecules on Ru, Rh, Ir and NiAl, derived from measurements (three are those of functionals that match molecular beams, one of them RPBE), the mean absolute error was 0.41 eV (46% of the mean size) in rev-vdW-DF2, 0.50 (55%) in r²SCAN+rVV10, 0.35 (39%) in optB88-vdW and 0.16 (18%) in RPBE. On average rev-vdW-DF2 put the 7 from the gas 0.56 eV (77%) too low, the 5 splittings on the surface 0.29 eV (31%) too low and the 3 recombinations 0.28 eV (22%) too high. In rev-vdW-DF2, 29 differences between them of over 0.2 eV (0.87 on average) were 58% off, and 86% had the right sign. So rev-vdW-DF2 missed our pass mark (0.2 eV and 25%, with differences under 50% off and 85% right in sign). RPBE met it. Trends between faces are barely tested. No measured case had a halogen, a precursor or a large ligand, or was on Mo or a silicide.", "That check is of clean faces. Among spectators only two values were checked, water's binding among O on Ru and CO's barrier to burning among O on Rh (with 0.44 of a layer, against the measured 0.5), and the mean absolute error was 0.18 eV (20% of the mean size) in rev-vdW-DF2, 0.33 (37%) in r²SCAN+rVV10, 0.18 (21%) in optB88-vdW and 0.27 (30%) in RPBE. These are too few for a pass.", "A lower arrangement may exist. A fragment that is no step's reactant has seldom had such a start.", "Of 161 random states and tops on covered faces, a search twice as long from another seed found one lower by over 0.1 eV for 29 (18%), by 1.12 eV at most, and only a higher one for 25. It found one for 1 of the 2 that had none.", "In 14 random cases with no spin in the narrower cells, VASP's r²SCAN+rVV10 gave the saddles' heights over their two ends within 0.008 eV of this program's on average (1.0% of their mean size), and 0.04 eV at worst."], "outcome": "The top is a saddle that was converged on DFT's forces, with a negative curvature along its mode. DFT relaxations from its two sides gave the structures before and after it. Those could stop at 0.05 eV/Å, so either may be a shelf and no true minimum.", "top_above_the_reactants_eV": {"covered": {"rev-vdW-DF2": 0.59, "r²SCAN+rVV10": 0.58, "optB88-vdW": 0.64, "RPBE": 0.64, "range": "0.06 eV, 10% of their mean size (0.06 eV without RPBE)"}}, "top_above_the_free_molecule_eV": {"covered": {"rev-vdW-DF2": -1.19, "r²SCAN+rVV10": -1.45, "optB88-vdW": -1.13, "RPBE": 0.44, "range": "1.89 eV, 180% of their mean size (0.32 eV without RPBE)", "signs": "differ, but only by RPBE's"}, "clean": {"rev-vdW-DF2": -1.24, "r²SCAN+rVV10": -1.42, "optB88-vdW": -1.19, "RPBE": -0.34}}, "top_above_the_products_eV": {"covered": {"rev-vdW-DF2": 0.97, "r²SCAN+rVV10": 1.01, "optB88-vdW": 0.9, "RPBE": 1.08, "range": "0.18 eV, 18% of their mean size (0.11 eV without RPBE)"}, "clean": {"rev-vdW-DF2": 0.62, "r²SCAN+rVV10": 0.74, "optB88-vdW": 0.48, "RPBE": 0.43}}, "reaction_energy_eV": {"covered": {"rev-vdW-DF2": -0.38, "r²SCAN+rVV10": -0.44, "optB88-vdW": -0.26, "RPBE": -0.44, "range": "0.18 eV, 47% of their mean size (0.18 eV without RPBE)", "signs": "agree"}}, "rise_of_the_top_from_the_clean_face_eV": {"rev-vdW-DF2": 0.05, "r²SCAN+rVV10": -0.04, "optB88-vdW": 0.06, "RPBE": 0.78, "range": "0.82 eV, 353% of their mean size (0.10 eV without RPBE)", "signs": "differ"}, "entrance": "PET-MAD pressed the molecule through the layer onto the slab and lifted it off in several ways, and DFT relaxed only the highest point of the lowest one or two, with the height of its centre held and springs that keep its bonds from stretching far, which can raise it. A point whose layer then moved by over 0.8 Å is passed over, so the easiest way in may be lower. It lay 6.2 Å from the slab, and at -0.10 eV against the free molecule in rev-vdW-DF2. So no clear barrier over the gas was seen, but the potential may hide one further in. The layer moved by up to 0.6 Å in that relaxation, so a point further in may lie higher.", "rates": {"about": "By transition-state theory, at kT/h over the highest in free energy of the top and the two sides, with no tunnelling, diffusion or count of equivalent paths. Where two fragments meet, a constant is per site, and is to be multiplied by both coverages. The adsorbate's atoms vibrate harmonically on a rigid slab, with imaginary modes and those under 50 cm⁻¹ raised to that, which understates the entropy of what is loosely bound. They leave out the layer's own vibrations and the entropy of its arrangements.", "°C": [200, 300, 400], "forward": {"rev-vdW-DF2_zero_point_change_to_the_top_eV": -0.02, "rev-vdW-DF2_prefactor_over_the_top_at_300_°C_per_s": "7.1e+12", "log10_rate_constant_per_s": {"rev-vdW-DF2": [6.8, 7.8, 8.6], "r²SCAN+rVV10": [6.9, 8.0, 8.7], "optB88-vdW": [6.2, 7.4, 8.3], "RPBE": [6.2, 7.4, 8.2], "range": [0.7, 0.6, 0.5], "range_without_RPBE": [0.7, 0.6, 0.4]}}, "backward": {"rev-vdW-DF2_zero_point_change_to_the_top_eV": 0.0, "rev-vdW-DF2_prefactor_over_the_top_at_300_°C_per_s": "3.8e+12", "log10_rate_constant_per_s": {"rev-vdW-DF2": [2.2, 4.0, 5.3], "r²SCAN+rVV10": [1.8, 3.7, 5.0], "optB88-vdW": [2.9, 4.6, 5.8], "RPBE": [1.0, 3.0, 4.4], "range": [1.9, 1.6, 1.4], "range_without_RPBE": [1.1, 0.9, 0.8]}}, "from_the_gas": {"about": "Of an ideal gas that is trapped at every collision, and then either leaves or takes this step, on 15 sites a nm². It assumes a free way to where the path begins, which may be a ready hole in the layer, so the real chance may be orders of magnitude lower.", "collisions_per_site_and_s_at_10_Pa": [8000.0, 7300.0, 6700.0], "log10_chance_per_collision_if_the_way_in_is_free": {"rev-vdW-DF2": [0.0, 0.0, 0.0], "r²SCAN+rVV10": [0.0, 0.0, 0.0], "optB88-vdW": [0.0, 0.0, 0.0], "RPBE": [-9.4, -8.5, -7.8], "range": [9.4, 8.5, 7.8], "range_without_RPBE": [0.0, 0.0, 0.0]}}}, "in_rev-vdW-DF2": {"apart": {"SiH2Cl2*": "Si to 1 Co; H to 1 Co; Cl to 1 Co", "Cl*": "Cl to 1 Co and 1 Si", "SiH2Cl*": "Si to 2 Co and 2 Si; H to 1 Co; Cl to 1 Co"}, "along_the_path": {"before": {"eV_against_the_top_on_the_structures_mesh": -0.18, "parting_Si2–Cl5_Å": 2.3, "bonded": "Si to 1 Co and 1 Si; H to 1 Co; Cl to 1 Co"}, "top": {"eV_against_the_top_on_the_structures_mesh": 0.0, "parting_Si2–Cl5_Å": 2.58, "bonded": "Si to 2 Co and 1 Si; H to 1 Co; Cl to 1 Co"}, "after": {"eV_against_the_top_on_the_structures_mesh": -0.27, "parting_Si2–Cl5_Å": 3.58, "bonded": "Si to 2 Co and 2 Si; H to 1 Co; Cl to 1 Co"}}, "at_the_top": {"bonds_to_the_slab_Å": {"Si2–Co(s)": [2.25, 2.67], "Si2–Si(s)": [2.59], "H3–Co(s)": [1.53], "Cl5–Co(s)": [2.33]}, "own_bonds_Å": {"Cl1–Si2": 2.12, "Si2–H3": 1.85, "Si2–H4": 1.5, "Si2–Cl5": 2.58}, "bader_charge_e": -0.52, "bader_charges_e": {"Cl1": -0.75, "Si2": 1.75, "H3": -0.31, "H4": -0.63, "Cl5": -0.58}, "work_function_eV": {"the_layer_alone": 3.44, "with_it": 3.74}, "wavenumbers_cm-1": "67i 69 76 116 146 168 205 265 457 472 657 753 857 1828 2084", "to_the_nearest_spectators_Å": ["Cl1–H(l) 2.77", "Cl5–H(l) 2.84"], "structure_Å": "Cl1 0.00 0.00 2.79; Si2 -0.68 -1.58 1.54; H3 -2.36 -0.83 1.37; H4 -1.20 -2.54 2.57; Cl5 1.35 -3.12 1.94; Co(s) 0.31 -1.61 -0.93; Si(s) -1.27 -3.32 -0.28; Co(s) -2.11 -1.08 -0.12; Co(s) 0.92 -4.14 -0.11; H(l) 1.79 2.08 3.17; H(l) -0.63 -4.99 2.74"}}, "notes": ["Some of the clean face's values are from a cell of another width."], "doubts": ["Some of these results are doubtful; see the notes after them."], "notes_on_the_results": {"doubts": ["On PET-MAD 9 of 56 starts of SiH2Cl2* broke up, so it may split where it reaches the slab, as most of those starts put it in a ready hole in the layer. Its state is only the lowest that stayed whole."]}, "run_times": ["a search for a fragment's layers with the learned potential PET-MAD (236 atoms): 4,004 s on 16 vCPUs (AMD EPYC).", "anneals by molecular dynamics, and relaxations with a learned potential, and not DFT (182 atoms): 47 s on one shared H100.", "relaxations with a learned potential, and not DFT (182 atoms): 3 s on one shared H100.", "rev-vdW-DF2 relaxation of a slab in our DFT code, 4 runs (182 atoms): 355 to 525 s each on 16 vCPUs (AMD EPYC).", "rev-vdW-DF2 single point on a slab in our DFT code, with a search for lower electronic states, 3 runs (182 to 187 atoms): 168 to 2,221 s each on 16 vCPUs (AMD EPYC, Intel Xeon).", "a search for a fragment's poses with the learned potential PET-MAD (133 atoms): 1,184 s on 16 vCPUs (AMD EPYC).", "a search for a step's saddles with the learned potential PET-MAD, 2 runs (133 to 187 atoms): 2,048 to 3,080 s each on 16 vCPUs (AMD EPYC, Intel Xeon).", "a search for a fragment's poses among spectators with the learned potential PET-MAD (187 atoms): 2,795 s on 16 vCPUs (AMD EPYC).", "rev-vdW-DF2 search for a saddle and its ends in our DFT code, with the learned potential PET-MAD choosing the steps (187 atoms): 2,524 s on 16 vCPUs (Intel Xeon).", "r²SCAN+rVV10 single point on a slab in our DFT code, with a search for lower electronic states, 2 runs (182 to 187 atoms): 237 to 472 s each on 16 vCPUs (AMD EPYC).", "optB88-vdW single point on a slab in our DFT code, with a search for lower electronic states, 2 runs (182 to 187 atoms): 60 to 71 s each on 16 vCPUs (AMD EPYC).", "RPBE single point on a slab in our DFT code, with a search for lower electronic states, 2 runs (182 to 187 atoms): 44 to 58 s each on 16 vCPUs (AMD EPYC).", "rev-vdW-DF2 force constants of an adsorbate by finite differences in our DFT code (187 atoms): 782 s on 16 vCPUs (AMD EPYC)."]}